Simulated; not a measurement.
{"material": "rutile TiO₂ with 1 Y for Ti and 1 Ta for Ti in 16 formula units, in the lowest arrangement found, stress-free", "wanted": "its energy against competing phases", "series": ["rutile TiO₂ with 1 M for Ti and 1 Ta for Ti in 16 formula units, in the lowest arrangement found, stress-free: M changes", "rutile TiO₂ with 1 Y for Ti in 16 formula units, made neutral, in the lowest arrangement found, stress-free: what makes it neutral changes", "rutile TiO₂ with 1 Y for Ti and 1 M for Ti in 16 formula units, in the lowest arrangement found, stress-free: M changes", "rutile TiO₂ with n times 1 Y for Ti and 1 Ta for Ti, in the lowest arrangement found, stress-free: the share changes"], "method": "Plane-wave PAW DFT in VASP 6.6.1 (a patched build, r10), at 0 K and without spin, in a neutral periodic cell, Ti₁₄YTaO₃₂. It has a cutoff of 600 eV, mostly the GW potentials, a correction for Pulay stress, and 8 k-points, moved a quarter of a step off Γ. The learned potential PET-MAD relaxed all 6 distinct arrangements of the added and missing atoms. It then searched for distortions from 190 shaken starts, and PBEsol relaxed its lowest 6 minima and went on from the lowest. The arrangements had two searches, of which the second and longer favoured symmetric ones, and replaced the first only if PBEsol put it 3 meV per formula unit lower. Each functional relaxed the atoms and the lattice itself, and went on downhill wherever a vibration at Γ was unstable, alone or with a strain, whose stiffness was taken from the learned potential. So only distortions with this cell's period were tried. Each other phase has its own search and relaxations, in a cell and on a k-mesh of its own. The α-PbO₂-type cell had no test of its vibrations in DFT. HSE06's energies are for the r²SCAN+rVV10 structures, as PBEsol's on a fine k-mesh plus the hybrid's change from it on a coarse one.", "definitions": "A formula unit is that of the undoped host, TiO₂, with its share of any added or missing atoms. Energies have no zero-point or thermal part, and no surfaces. A cell's framework is the bonds of the cations on Ti's sites, up to 1.3 times each one's mean length. The cell counts as its phase while it keeps most of the ideal framework's bonds, gains few others, and keeps roughly its shape, so it may be tilted, distorted, or rebuilt around a dopant. Coordinations are Hoppe's effective ones.", "known_errors": ["Against measurements, where the first method is judged by marks that were set beforehand.", "The enthalpy from undoped rutile to anatase, brookite and α-PbO₂-type TiO₂, in r²SCAN+rVV10, PBEsol, the LDA and HSE06: 3 changes are off by 169%, 287%, 240% and 305% of their mean size (mark 50%); the sign is right in 0, 0, 0 and 0 of 3 (mark 100%). That misses.", "Every method here puts undoped anatase, brookite and α-PbO₂-type TiO₂ below rutile, though all three are measured to lie above it.", "In four cases, finer k-meshes moved these energies by up to 1.5 meV per formula unit (6% of that difference), and HSE06's by up to 4 meV (1% of that one).", "A doped cell is one arrangement, and not an average over them. So the arrangement, and the cell's shape, can decide the sign of a change, and of a trend with the share.", "The learned potential slightly favours polar forms. Of the first 135 cells that were searched again from another seed, two ended lower, by 1 and 4 meV per formula unit. "], "the anatase phase's energy over the rutile one's, in meV per formula unit": {"r²SCAN+rVV10": 9.7, "PBEsol": -51.5, "LDA": -21.8, "HSE06": -83.7, "methods_agree_on_the_sign": "no"}, "the α-PbO₂-type phase's energy over the rutile one's, in meV per formula unit": {"r²SCAN+rVV10": -51.8, "PBEsol": -43.7, "LDA": -52.3, "HSE06": -32.9, "methods_agree_on_the_sign": "yes"}, "changes": {"from": "rutile TiO₂, stress-free", "the anatase phase's energy over the rutile one's, in meV per formula unit": {"r²SCAN+rVV10": 14.0, "PBEsol": 11.3, "LDA": 12.8, "HSE06": 7.6, "methods_agree_on_the_sign": "yes"}, "the α-PbO₂-type phase's energy over the rutile one's, in meV per formula unit": {"r²SCAN+rVV10": -25.2, "PBEsol": -21.3, "LDA": -23.8, "HSE06": -26.7, "methods_agree_on_the_sign": "yes"}}, "each_phase_in_r²SCAN+rVV10": {"rutile": {"space_group": "Cm", "a_b_c_A": [4.623, 4.623, 2.996], "volume_per_formula_unit_A3": 32.02, "mean_bond_A_and_coordination": {"Ti": [1.956, 5.9], "Y": [2.186, 6.0], "Ta": [1.979, 6.0]}, "framework's_bonds": {"ideal": 96, "lost": 0, "new": 0}, "largest_shift_from_an_ideal_site_A": 0.32, "HSE06_gap_eV": 3.37}, "anatase": {"space_group": "P1", "a_b_c_A": [3.806, 3.808, 9.715], "volume_per_formula_unit_A3": 35.21, "mean_bond_A_and_coordination": {"Ti": [1.946, 5.8], "Y": [2.163, 5.8], "Ta": [1.975, 5.9]}, "framework's_bonds": {"ideal": 96, "lost": 0, "new": 0}, "largest_shift_from_an_ideal_site_A": 0.25, "HSE06_gap_eV": 3.7}, "α-PbO₂-type": {"space_group": "P1", "a_b_c_A": [4.599, 5.527, 4.935], "volume_per_formula_unit_A3": 31.35, "mean_bond_A_and_coordination": {"Ti": [1.94, 5.4], "Ta": [1.98, 5.7], "Y": [2.2, 5.8]}, "framework's_bonds": {"ideal": 96, "lost": 0, "new": 0}, "largest_shift_from_an_ideal_site_A": 0.35, "HSE06_gap_eV": 4.35}}, "run_times": ["a search with the learned potential PET-MAD, 3 runs (48 atoms): 107 to 331 s each on 16 vCPUs (AMD EPYC, Intel Xeon).", "a search with the learned potential PET-MAD, 3 runs (48 atoms): 196 to 578 s each on 32 vCPUs (AMD EPYC).", "PBEsol relaxation in VASP, 25 runs (48 atoms): 175 to 1,444 s each on 32 vCPUs (AMD EPYC, Intel Xeon).", "PBEsol forces on displaced atoms in VASP, 25 runs (48 atoms): 1,100 to 3,213 s each on 32 vCPUs (AMD EPYC, Intel Xeon).", "r²SCAN+rVV10 relaxation in VASP, 4 runs (48 atoms): 515 to 1,719 s each on 32 vCPUs (AMD EPYC, Intel Xeon).", "a relaxation in VASP, with no result as it passed its time limit: 7,204 s on 32 vCPUs (Intel Xeon).", "PBEsol permittivity and Born charges by perturbation theory in VASP, 3 runs (48 atoms): 2,032 to 4,403 s each on 32 vCPUs (AMD EPYC, Intel Xeon).", "r²SCAN+rVV10 forces on displaced atoms in VASP, 16 runs (48 atoms): 932 to 2,445 s each on 32 vCPUs (AMD EPYC, Intel Xeon).", "r²SCAN+rVV10 relaxation under constant forces in VASP, 8 runs (48 atoms): 1,635 to 2,986 s each on 32 vCPUs (AMD EPYC, Intel Xeon).", "r²SCAN+rVV10 levels on a fine mesh in VASP (48 atoms): 1,934 s on 32 vCPUs (AMD EPYC).", "PBEsol relaxation under constant forces in VASP, 4 runs (48 atoms): 1,032 to 1,338 s each on 32 vCPUs (AMD EPYC).", "PBEsol levels on a fine mesh in VASP, 4 runs (48 atoms): 839 to 1,033 s each on 32 vCPUs (AMD EPYC).", "LDA relaxation in VASP, 4 runs (48 atoms): 179 to 1,207 s each on 32 vCPUs (AMD EPYC, Intel Xeon).", "LDA forces on displaced atoms in VASP, 10 runs (48 atoms): 557 to 2,301 s each on 32 vCPUs (AMD EPYC, Intel Xeon).", "LDA permittivity and Born charges by perturbation theory in VASP (48 atoms): 2,727 s on 32 vCPUs (AMD EPYC).", "LDA relaxation under constant forces in VASP, 4 runs (48 atoms): 943 to 1,258 s each on 32 vCPUs (AMD EPYC).", "LDA levels on a fine mesh in VASP (48 atoms): 838 s on 32 vCPUs (AMD EPYC).", "HSE06 single point in VASP, 3 runs (48 atoms): 3,262 to 5,874 s each on 32 vCPUs (AMD EPYC, Intel Xeon).", "dielectric-dependent hybrid single point in VASP (48 atoms): 3,391 s on 32 vCPUs (AMD EPYC)."]}